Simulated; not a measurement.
{"formula": "Sr2Ru3B5", "space_group": "C2", "property": "Bader charges", "method": {"name": "r²SCAN, with Bader's analysis of the density", "program": "our DFT code", "known_error": "In our tests on over 100 crystals, our DFT code's and VASP's mean charges of an element differed by 0.01 e in the median, and by about 0.3 e at most, in perchlorates, where our DFT code's match a calculation with all the electrons."}, "notes": ["Sites are numbered by element in the order of the structure's list, and are given only where an element's atoms differ by 0.05 e or more.", "A Bader charge is not an oxidation state: in a salt it's usually smaller, and in an alloy it also counts how the atoms share the space.", "Our own script averages the atoms' charges, and gives any maximum of the density on a bond between two like atoms of a non-metal or metalloid to those atoms.", "Electrons between the atoms, as in an electride, count as an atom's unless the density has a maximum there."], "structure": {"cell": {"a": 10.722, "b": 4.093, "c": 7.937, "beta": 123.76}, "sites": [["Sr", "4c", 0.1655, 0, 0.7704], ["Ru", "2a", 0, 0.227, 0], ["Ru", "4c", 0.1351, 0.4923, 0.4074], ["B", "2b", 0, 0.4982, 0.5], ["B", "4c", 0.0362, 0.7314, 0.1232], ["B", "4c", 0.146, 0.0108, 0.3152]], "relaxed_in": "r²SCAN", "starting_structure": "a calculated one from the Alexandria database"}, "values": {"mean_charges_e": {"Sr": 1.36, "Ru": -0.32, "B": -0.35}, "charges_of_unlike_sites_e": {"Ru1": -0.28, "Ru2": -0.35, "B1": -0.33, "B2": -0.45, "B3": -0.26}, "mean_basin_volumes_Å3": {"Sr": 18.1, "Ru": 18.5, "B": 10.6}}, "ground_state": {"method": "r²SCAN", "program": "our DFT code", "energy_above_hull_meV_per_atom": 21, "magnetic_order": "none"}, "run_times": {"this_property": ["Our DFT code, r²SCAN single point with Bader charges (10 atoms, 672 k-points): 19 s on 16 vCPUs (AMD EPYC)."]}}